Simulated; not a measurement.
{"formula": "MoPdAu", "space_group": "I4mm", "property": "orbital make-up of the electronic states", "method": {"name": "r²SCAN, with Löwdin's projections of the states", "program": "our DFT code", "known_error": "In our tests on 61 crystals, our DFT code and VASP agreed within 0.05 eV on a centre and 1 point on a share nine times in ten, but another choice of orbitals often changes a share by 10 to 60% of itself, and typically moves a centre by 0.1 eV, or by 0.3 for an early metal's d and 0.7 for a metal's p."}, "notes": ["Our DFT code projects the states on free atoms' orbitals, made orthogonal by Löwdin's method, and our own script averages over energy, so counts and shares are approximate.", "A shell's centre is the mean energy of the middle 80% of its filled states, over all its element's atoms, and its marks are the means around their 10% and 90% points. Its count includes its share of the bonds, so a formally empty shell has one too.", "Energies are from the Fermi level, and states are counted down to −12 eV, or −17 for Mo 4d. A shell may have gaps between its marks, so its centre is a mean and needn't be a level. Weight in a distant band can pull a mark far out, and the centre too.", "Densities of states are of both spins, and are converged to about 5%, except beside narrow peaks and in dips. Those at the Fermi level are averaged over about 0.1 eV, so beside a steep edge they take in its tail.", "The rest of the states lies in shells that aren't named, such as most elements' outer s, or in no orbital, as between the atoms. Most metals' empty p shells aren't projected on, so their neighbours' counts and shares take in part of that weight.", "These states are calculated without spin–orbit coupling, which would split Au 5d."], "values": {"filled_shells": {"Mo 4d": {"electrons_per_atom": 5.2, "centre_eV": -2.62, "lower_mark_eV": -5.7, "upper_mark_eV": -0.4}, "Pd 4d": {"electrons_per_atom": 9.2, "centre_eV": -3.38, "lower_mark_eV": -5.4, "upper_mark_eV": -1.4}, "Au 5d": {"electrons_per_atom": 9.6, "centre_eV": -5.02, "lower_mark_eV": -6.6, "upper_mark_eV": -2.6}}, "states_at_the_fermi_level_per_eV_per_atom": 0.66, "mean_states_per_eV_per_atom_in_ranges_from_the_fermi_level": {"−1.5 to 0 eV": 0.77, "−0.3 to 0 eV": 0.68, "0 to 0.3 eV": 0.58, "0 to 1.5 eV": 0.72}, "shares_at_the_fermi_level_percent": {"Mo 4d": 57, "Pd 4d": 18, "Au 5d": 9, "the rest": 15}, "states_at_the_fermi_level_per_eV_per_atom_of_its_element": {"Mo 4d": 1.14, "Pd 4d": 0.36, "Au 5d": 0.19}}, "structure": {"cell": {"a": 2.789, "c": 12.161}, "sites": [["Mo", "2a", 0, 0, 0], ["Pd", "2a", 0, 0, 0.3464], ["Au", "2a", 0, 0, 0.6703]], "relaxed_in": "r²SCAN", "starting_structure": "a calculated one from the Alexandria database"}, "ground_state": {"method": "r²SCAN", "program": "our DFT code", "energy_above_hull_meV_per_atom": 113, "magnetic_order": "none"}, "notes_on_the_results": {"notes": ["Within 1.5 eV of the Fermi level the density of states, per eV and atom and averaged over about 0.1 eV, is highest (0.91) at −1.05 eV. Within 1.5 eV of the Fermi level it is lowest (0.57) at +0.20 eV."]}, "run_times": {"this_property": ["Our DFT code, r²SCAN single point with density of states (3 atoms, 13×13×13 k-mesh, 24×24×24 k-mesh for the density of states): 45 s on 4 vCPUs (Intel Xeon)."]}}